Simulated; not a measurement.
{"formula": "FrGeF5", "space_group": "Imma", "property": "refractive index and optical absorption", "method": {"name": "r²SCAN by independent particles, moved to HSE06's gap, without excitons, local fields, phonons or spin–orbit coupling", "program": "dft", "known_error": "In our tests on 54 crystals with direct gaps over 1.2 eV, it missed the refractive index measured below the gap by 3% on average, while Abbe numbers were about a quarter too high, and absorption near the edge was often only half the measured."}, "notes": ["The onsets rest on HSE06's gap, which is too narrow in such halides, and leave out excitons, which lower a real edge and so take back part of that error. In our tests on five, that gap lay from 1.5 eV under the measured edge of absorption to 0.3 above it.", "The remaining notes are on the crystal's structure and ground state.", "Nearly all the compounds of Fr from which the hull is built are copies of like elements' compounds, so a missing competing phase is likelier than usual.", "The gap of a halide in r²SCAN is typically 25 to 35% too narrow, by our tests."], "caution": "Some of these results are doubtful; see the notes after them.", "structure": {"cell": {"a": 7.637, "b": 8.424, "c": 8.326}, "sites": [["Fr", "4e", 0, 0.25, 0.722], ["Ge", "4c", 0.25, 0.25, 0.25], ["F", "4e", 0, 0.25, 0.2927], ["F", "8g", 0.25, 0.0406, 0.25], ["F", "8i", 0.2126, 0.25, 0.0412]], "relaxed_in": "r²SCAN", "starting_structure": "a guess, made by putting other elements into another crystal's structure, with its cell estimated from like compounds, by learned potentials and a fit to DFT's volumes"}, "values": {"refractive_index_at_long_wavelengths": 1.44, "electronic_permittivity": 2.08, "refractive_index_at_589_nm": 1.45, "refractive_index_at_589_nm_by_polarisation": {"along a": 1.46, "along b": 1.45, "along c": 1.45}, "birefringence_at_long_wavelengths": 0.01, "birefringence_at_589_nm": 0.011, "abbe_number": 91, "onset_of_direct_absorption_at_1_per_μm_eV": 8.37, "onset_above_band_gap_eV": 0.63, "onset_of_direct_absorption_at_10_per_μm_eV": 8.9, "direct_absorption_at_589_nm_per_μm": 0, "efficiency_of_an_ideal_solar_cell_0.5_μm_thick_by_direct_absorption_percent": 0.0}, "ground_state": {"method": "r²SCAN", "program": "dft", "energy_above_hull_meV_per_atom": 0, "magnetic_order": "none"}, "notes_on_the_results": {"notes": ["Every transition is moved up by 1.46 eV, which makes the least direct gap 7.76 eV, as in HSE06. The band gap in HSE06 is 7.74 eV, and without phonons nothing is absorbed between the two.", "The transition across r²SCAN's least direct gap, at Γ, is forbidden or nearly so: its Kane energy 2|p|²/m is under 0.01 eV. The first transition at that point whose mean Kane energy is 1 eV or more lies 0.59 eV higher.", "Direct absorption that is under 1 per μm, but can still matter in a thick piece, begins at the least direct gap of 7.76 eV.", "Some polarisation reaches 1 per μm at 8.34 eV, and at 8.51 eV all of them do, a spread of 0.17 eV. By axis, it is first reached at 8.34 eV along a, 8.51 eV along b and 8.51 eV along c.", "Up to 15 eV, the mean ε₂, smoothed by 0.1 eV, has peaks of 1.1 at 9.4 eV and 3.0 at 14.5 eV.", "Spin–orbit coupling, which is left out, narrows the least direct gap by 0.33 eV, and may move the onsets by as much."]}, "run_times": {"this_property": ["HSE06 single point with band energies (14 atoms, 3×3×3 k-mesh, bands at 6 k-points): 22 s on 16 vCPUs (AMD EPYC).", "r²SCAN single point with independent-particle optics, 2 runs (14 atoms, 4×4×4 k-mesh): 20 s (1 k-point for the optics, 35 empty bands) and 3.1 min (57 empty bands, k·p interpolation between the k-points) on 4 vCPUs (AMD EPYC).", "Together these used 20 vCPU-minutes."]}}